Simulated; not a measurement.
{"formula": "Ba2ScSbO6", "space_group": "Fm-3m", "property": "point defect", "of": {"defect": "interstitial H"}, "method": {"name": "r²SCAN supercell at one k-point, searched from several starting structures in PBEsol, relaxed in VASP, given its energies by single points in our DFT code, corrected for its size, and set against HSE06's band edges", "program": "VASP 6.6.1 for the supercells' structures, with our DFT code for their energies, our DFT code for the band edges and the permittivity, and pydefect 0.10.1 for the correction", "known_error": "This sort of defect wasn't checked systematically, but donors' levels deeper than 0.1 eV were 0.4 eV from measured ones on average, and anion vacancies' 0.6 eV; formation energies were 0.5 eV off for Schottky and Frenkel pairs, nearly all in halides, and a like calculation of neutral oxygen vacancies was 0.8 eV off. All those tests but the oxygen vacancies' had VASP's energies for the supercells, and not our DFT code's. The cells weren't relaxed again in our DFT code, which would usually change the energies only slightly."}, "notes": ["Charges from +1 to −1 were calculated, in a supercell of 60 atoms whose images lie 10.1 Å apart. There, at one mean-value k-point, away from Γ, VASP relaxed nine defect structures with PBEsol, and then, with r²SCAN, the best at each charge that the defect held. A relaxation stops, often at its first step in the second functional, once it is predicted to gain under 4 meV more in the first or 8 meV in the second, and that gain is counted. One that runs out of steps may have up to 50 meV left. The size correction (after Kumagai and Oba) uses a static permittivity of 20.", "Only its likeliest places were calculated, so a lower one may have been missed. Only the nearest neighbours are listed, so longer bonds may be left out. HSE06 often makes so wide a gap too narrow, by a few tenths of an eV or, in the widest, by over 2 eV, so levels may lie further from one edge or both than is given, and one just inside the true gap may be missed. The edges' error also passes into the formation energies of charged states, and of those with a shallow or localised carrier.", "The remaining notes are on the crystal's structure and ground state.", "The gap in r²SCAN is typically 20 to 30% too narrow, by our tests."], "caution": "Some of these results are doubtful; see the notes after them.", "structure": {"cell": {"a": 8.221}, "sites": [["Ba", "8c", 0.25, 0.25, 0.25], ["Sc", "4a", 0, 0, 0], ["Sb", "4b", 0.5, 0.5, 0.5], ["O", "24e", 0.257, 0, 0]], "relaxed_in": "r²SCAN", "starting_structure": "a calculated one from the Materials Cloud three-dimensional crystals database, as copied in the data set Massive Atomic Diversity"}, "values": {"host_band_gap_eV": 5.34, "stable_charges": [1, -1], "further_charges_may_be_stable": true, "transition_levels": [{"charges": "+1/-1", "above_valence_band_eV": 4.16, "below_conduction_band_eV": 1.18}], "formation_energy_with_fermi_level_at_valence_band_top_eV": {"+1": -1.34, "-1": 6.98}, "formation_energy_with_fermi_level_in_mid_gap_eV": 1.33, "growth_for_these_energies": {"favours_the_defect": "most", "chemical_potentials_from_elements_at_0_K_eV": {"H": -0.71}, "in_equilibrium_with": ["H₂ gas at 1000 K and 1 bar"]}}, "ground_state": {"method": "r²SCAN", "program": "our DFT code", "energy_above_hull_meV_per_atom": 0, "magnetic_order": "none"}, "notes_on_the_results": {"notes": ["Aligned by the mean electrostatic potential, HSE06's valence-band top lies 0.79 eV below r²SCAN's, and its conduction-band bottom 0.46 eV above r²SCAN's, whose gap is 4.09 eV with the supercell's settings. These values leave out spin–orbit coupling, which hardly changes the ground state's gap. Unless it is said below, a deep level stays put while those edges move, so its depth changes by that edge's shift.", "The formation energies and levels are from single points in our DFT code with r²SCAN, at the same k-point, on the structures that VASP relaxed: the perfect cell's and the defect's at charges of +1, 0 and −1, and also as the trapped electron distorts it. The elements' energies are our DFT code's too, as the chemical potentials are. The structures, the spins, the orbitals that decide which states count and the relaxation that follows a capture are VASP's. So are r²SCAN's own gap and band edges above.", "The level (+1/−1) takes more than one electron at once, but there the charge 0 lies 0.01 eV higher with its electron self-trapped (and its self-interaction taken out), so near that a negative U isn't shown.", "At a charge of +1, it has 1 O at 0.98 Å. At a charge of −1, it has 1 O at 1.05 Å, and one O atom has moved 0.8 Å towards it.", "The following capture's numbers are only for information, and aren't settled, since one of its two states is never stable. At a charge of 0 the defect can capture a hole from the valence-band top, which frees 4.17 eV. The atoms then move, by 1.8 amu^½ Å in mass-weighted distance, and give 1.49 eV to phonons, so the emission peaks at 2.69 eV. Of that relaxation, 0.37 eV is the correction for the cell's size, mostly for the ions' polarisation beyond it. The motion and its forces are only those within the cell. By the forces that set off that motion, the phonons' mean energy is 77 meV, and so the Huang–Rhys factor is 19. That makes the band 0.80 eV wide at half its height in the cold, and 0.84 eV at 300 K. The two states' parabolas cross 1.2 eV up, which is the classical barrier to capture without light. Any error in HSE06's gap passes into these energies. This capture is at the level (+1/0), 4.17 eV above the valence-band top and 1.17 eV below the conduction-band bottom. That isn't among the levels above, since the state at a charge of 0 misses being stable by 0.01 eV where it comes nearest. In that state the electron traps itself. 31% of its orbital is on one Sb, with 46% in all on five O nearby. The Sb's 6 bonds to O, of 1.95 to 2.11 Å, lengthen by between 0.04 and 0.20 Å.", "In r²SCAN the lowest state at a charge of −1 came from the proton's own structure, and lies 0.25 eV below the best from the other starting structures. From +1 to that state the H stays bonded to O, and one Sb–O bond lengthens from 2.11 to 2.53 Å.", "H is bonded at −1 as it is at +1, so it isn't a hydride there, and the two electrons are on the host.", "With the Fermi level at the valence-band top, the formation energy is 2.83 eV at a charge of 0. By these runs that charge is never stable.", "H₂ is taken as no richer than at 1000 K and 1 bar, and all else is at 0 K. Steam and hydrogen's other gaseous compounds are counted only as solids at 0 K, so in a crystal that hydrogen reduces easily the true formation energy is higher. With the Fermi level less than 1.34 eV above the valence-band top its energy is below zero, so it would form until it had pushed the Fermi level back."]}, "run_times": {"this_property": ["Our DFT code, HSE06 single point (10 atoms, 4×4×4 k-mesh): 12 s on 16 vCPUs (Intel Xeon).", "Our DFT code, r²SCAN single point with band energies (10 atoms, 5×5×5 k-mesh, bands at 4 k-points): 8 s on 4 vCPUs (Intel Xeon).", "Our DFT code, r²SCAN DFPT Γ-point phonons, permittivity and Born charges with their ground state (10 atoms, 4×4×4 k-mesh, further k-points of its own for the field's response): 37 s on 4 vCPUs (AMD EPYC).", "pydefect, finite-size charge corrections, 18 runs: 2 to 6 s each on 4 vCPUs, summing to 62 s.", "Our DFT code, r²SCAN single point, 5 runs (1 k-point): from 10 s to 35 s (both of those: 61 atoms, charged cell) on 4 vCPUs (Intel Xeon), summing to 84 s.", "Our DFT code, r²SCAN single point with band energies (10 atoms, 5×5×5 k-mesh, bands at 16 k-points): 16 s on 4 vCPUs (Intel Xeon).", "Its runs, timed or not, include those on the perfect crystal, and any on an element, but not those behind its hull of competing phases."]}}